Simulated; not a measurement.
{"formula": "Cd2P2Se6", "space_group": "C2/m", "property": "orbital make-up of the electronic states", "method": {"name": "r²SCAN+rVV10, with Löwdin's projections of the states", "program": "our DFT code", "known_error": "In our tests on 61 crystals, our DFT code and VASP agreed within 0.05 eV on a centre and 1 point on a share nine times in ten, but another choice of orbitals often changes a share by 10 to 60% of itself, and typically moves a centre by 0.1 eV, or by 0.3 for an early metal's d and 0.7 for a metal's p."}, "notes": ["Our DFT code projects the states on free atoms' orbitals, made orthogonal by Löwdin's method, and our own script averages over energy, so counts and shares are approximate.", "A shell's centre is the mean energy of the middle 80% of its filled states, over all its element's atoms, and its marks are the means around their 10% and 90% points. Its count includes its share of the bonds, so a formally empty shell has one too.", "In our tests against measurement (in arXiv:1505.05245 and arXiv:2007.11150), r²SCAN put the d states of Zn and Cd 1.6 to 3.2 eV too high.", "Energies are from the valence-band top, and states are counted down to −17 eV. A shell may have gaps between its marks, so its centre is a mean and needn't be a level. Weight in a distant band can pull a mark far out, and the centre too.", "The shares of the highest filled and the lowest empty state are means over any states that are degenerate with them. Those within 0.3 eV can differ, since a flatter band nearby can outweigh that state.", "These states are calculated without spin–orbit coupling, which would split Se 4p.", "The remaining notes are on the crystal's structure and ground state.", "The gap in r²SCAN+rVV10 is typically 20 to 30% too narrow, by our tests."], "caution": "Some of these results are doubtful; see the notes after them.", "values": {"filled_shells": {"Cd 4d": {"electrons_per_atom": 10.0, "centre_eV": -8.2, "lower_mark_eV": -8.4, "upper_mark_eV": -8.0}, "P 3p": {"electrons_per_atom": 3.0, "centre_eV": null, "lower_mark_eV": null, "upper_mark_eV": -2.8}, "Se 4p": {"electrons_per_atom": 4.6, "centre_eV": -2.53, "lower_mark_eV": -6.1, "upper_mark_eV": -0.6}}, "shares_within_0.3_eV_of_the_valence_band_top_percent": {"Se 4p": 96, "Cd 4d": 2, "the rest": 1}, "shares_within_0.3_eV_of_the_conduction_band_bottom_percent": {"Se 4p": 26, "P 3p": 8, "the rest": 66}, "shares_of_the_highest_filled_state_percent": {"Se 4p": 97, "Cd 4d": 2, "the rest": 1}, "shares_of_the_lowest_empty_state_percent": {"Se 4p": 21, "P 3p": 8, "the rest": 72}}, "structure": {"cell": {"a": 6.514, "b": 11.284, "c": 7.176, "beta": 107.17}, "sites": [["Cd", "4g", 0, 0.1677, 0], ["P", "4i", 0.4472, 0, 0.835], ["Se", "4i", 0.26, 0, 0.256], ["Se", "8j", 0.244, 0.3392, 0.2596]], "relaxed_in": "r²SCAN+rVV10", "starting_structure": "a calculated one from the Alexandria database"}, "ground_state": {"method": "r²SCAN+rVV10", "program": "our DFT code", "energy_above_hull_meV_per_atom": 0, "magnetic_order": "none"}, "notes_on_the_results": {"notes": ["Part of P 3p lies far down, among the s bands, which pull its lower mark down to −13.3 eV, and can pull its centre too, which comes out at −6.68 eV, so neither is given as a value.", "The rest of the states lies in shells that aren't named, such as most elements' outer s, or in no orbital, as between the atoms. At the conduction-band bottom it is so large that the named shells are a poor description. Most metals' empty p shells aren't projected on, so their neighbours' counts and shares take in part of that weight."]}, "run_times": {"this_property": ["Our DFT code, r²SCAN+rVV10 single point with density of states (10 atoms, 100 k-points, 800-point k-mesh for the density of states): 55 s on 16 vCPUs (Intel Xeon)."]}}